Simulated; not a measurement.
{"formula": "Y4Te3Se2S2", "space_group": "C2/m", "property": "lattice thermal conductivity", "of": {"temperature_K": 300}, "method": {"name": "harmonic phonons by finite displacements in r²SCAN+rVV10", "program": "Our DFT code for the forces and phonopy 4.13 for the interpolation, with our own scripts for the force constants and sums", "known_error": "In our tests of r²SCAN, 11 of 136 crystals with a measured structure had an imaginary mode, and in 7 crystals whose lowest mode was at 20i to 73i cm⁻¹, VASP's lay within 9 cm⁻¹ of it."}, "notes": ["Wavevectors q are in the reciprocal axes of the conventional cell.", "The values leave out spin–orbit coupling.", "The remaining notes are on the crystal's structure and ground state.", "The gap in r²SCAN+rVV10 is typically 20 to 30% too narrow, by our tests."], "structure": {"cell": {"a": 6.864, "b": 13.905, "c": 6.795, "beta": 104.4}, "sites": [["Y", "8j", 0.2355, 0.3406, 0.7526], ["Te", "2a", 0, 0, 0], ["Te", "4i", 0.3761, 0, 0.6346], ["Se", "4h", 0, 0.2037, 0.5], ["S", "4g", 0, 0.2817, 0]], "relaxed_in": "r²SCAN+rVV10", "starting_structure": "a calculated one, made by putting other elements into a structure from the Materials Project or the Crystallography Open Database and relaxing it with the learned potential PET-OMat"}, "values": {"conductivity_W_per_m_K": null}, "ground_state": {"method": "r²SCAN+rVV10", "program": "our DFT code", "energy_above_hull_meV_per_atom": 13, "magnetic_order": "none"}, "notes_on_the_results": {"notes": ["No conductivity was calculated, since the Boltzmann equation needs every phonon to be real.", "There are imaginary modes at 1 of the 6 wavevectors that were calculated. The lowest calculated mode is 8i cm⁻¹ at q = (1/2, 1/2, 1/2). It has 97% of its kinetic energy on Te. Te moves furthest. So the crystal would probably distort at 0 K, unless zero-point motion prevents it. Heat can make such a structure stable, which harmonic phonons can't show."]}, "run_times": {"this_property": ["Our DFT code, r²SCAN+rVV10 single point, 43 runs: from 22 s (11 atoms, 96 k-points) to 7.5 min (22 atoms, 48 k-points) on 4 vCPUs, summing to 63 min.", "Our DFT code, r²SCAN+rVV10 single point, 47 runs: from 8 s (11 atoms, 96 k-points) to 32 s (22 atoms, 48 k-points) on 16 vCPUs, summing to 17 min.", "Our DFT code, r²SCAN+rVV10 single point (22 atoms, 48 k-points): 3 s on one H100 GPU.", "Our DFT code, r²SCAN DFPT permittivity and Born charges with their ground state (11 atoms, 60 k-points, 6×6×6 k-mesh for the density and further k-points of its own for the field's response): 9.6 min on 4 vCPUs (Intel Xeon Platinum 8259CL).", "phonopy, phonon spectrum and thermal properties from given force constants (11 atoms): 7 s on 4 vCPUs (Intel Xeon).", "phonopy, phonon density of states from given force constants (11 atoms): 3 s on 4 vCPUs (AMD EPYC).", "Together these used 9.4 vCPU-hours and 3 s of an H100."]}}